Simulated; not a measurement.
{"formula": "BaMnO3", "space_group": "P6_3/mmc", "property": "electric field gradients and quadrupole couplings", "method": {"name": "r²SCAN+U (U = 1.7 eV on Mn)", "program": "dft", "known_error": "In our tests on 74 crystals, none a known magnet or with a U, 83 quadrupole couplings lay typically 10% from the measured ones, but small ones can be far off, and in four salts with nearly degenerate d orbitals Fe's Mössbauer splittings were mostly 1.6 to 3 times too large."}, "notes": ["The gradients are for atoms at rest. Vzz is the tensor's principal value of largest size. A coupling is the size of eQVzz/h, for the isotope's tabulated quadrupole moment Q (Stone, IAEA, INDC(NDS)-0833, 2021). A site's number counts its element's sites in the structure's order.", "The gradients are those of the magnetic state, whose order, uneven filling of the orbitals or slight distortion can give a site a gradient or an asymmetry that the structure's symmetry forbids. Where it makes a site's atoms differ, the largest is given. An NQR line leaves out the hyperfine field of that order, which would split it.", "The remaining notes are on the crystal's structure and ground state.", "In our tests on oxides, the gap in r²SCAN with a U missed measured ones by 0.5 eV on average, and was about as often too wide as too narrow.", "r²SCAN+U can choose the wrong magnetic order, or give one to a crystal that really has none."], "structure": {"cell": {"a": 5.647, "c": 9.227}, "sites": [["Ba", "2a", 0, 0, 0], ["Ba", "2c", "1/3", "2/3", 0.25], ["Mn", "4f", "1/3", "2/3", 0.6124], ["O", "6g", 0.5, 0, 0], ["O", "6h", 0.8118, 0.6236, 0.25]], "relaxed_in": "r²SCAN+U (U = 1.7 eV on Mn)", "starting_structure": "a calculated one from the Materials Project"}, "values": {"sites": {"Ba1": {"Vzz_1e21_V_per_m2": 11.8, "asymmetry": 0.0, "isotope": "137Ba", "quadrupole_coupling_size_MHz": 67.2, "highest_NQR_line_MHz": 33.6}, "Ba2": {"Vzz_1e21_V_per_m2": -0.86, "asymmetry": 0.0, "isotope": "137Ba", "quadrupole_coupling_size_MHz": 4.93, "highest_NQR_line_MHz": 2.47}, "Mn": {"Vzz_1e21_V_per_m2": -0.75, "asymmetry": 0.0, "Vzz_axis": "along c", "isotope": "55Mn", "quadrupole_coupling_size_MHz": 6.0, "highest_NQR_line_MHz": 1.8}, "O1": {"Vzz_1e21_V_per_m2": 10.1, "asymmetry": 0.12, "isotope": "17O", "quadrupole_coupling_size_MHz": 6.28, "highest_NQR_line_MHz": 1.88}, "O2": {"Vzz_1e21_V_per_m2": -9.77, "asymmetry": 0.08, "isotope": "17O", "quadrupole_coupling_size_MHz": 6.05, "highest_NQR_line_MHz": 1.81}}}, "ground_state": {"method": "r²SCAN+U", "program": "dft", "energy_above_hull_meV_per_atom": 10, "magnetic_order": "antiferromagnetic"}, "notes_on_the_results": {"notes": ["By Löwdin's projections, Mn's d orbitals hold 5.02 electrons, and dxy + dx²−y² − (dxz + dyz)/2 − dz² is 0.00, with z along the axis of Vzz. These counts move charge from anions to cations, so they compare only between sites with like neighbours, and to about 0.03 electron. A positive imbalance makes Vzz more positive, but uneven p orbitals, which aren't counted, often outweigh it.", "The remaining notes are on the crystal's structure and ground state.", "The crystal lies 10 meV per atom above another structure of this formula, a measured one (COD 4002228) in space group P6_3/mmc too but with its atoms arranged differently."]}, "run_times": {"this_property": ["r²SCAN+U single point with electric field gradients (20 atoms, 196 k-points, spin-polarised): 27 s on 16 vCPUs (AMD EPYC).", "r²SCAN+U single point (20 atoms, 196 k-points, spin-polarised): 31 s on 16 vCPUs (AMD EPYC).", "Together these used 15 vCPU-minutes."]}}